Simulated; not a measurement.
{"formula": "AgZn3", "space_group": "Imm2", "property": "orbital make-up of the electronic states", "method": {"name": "r²SCAN, with Löwdin's projections of the states", "program": "our DFT code", "known_error": "In our tests on 61 crystals, our DFT code and VASP agreed within 0.05 eV on a centre and 1 point on a share nine times in ten, but another choice of orbitals often changes a share by 10 to 60% of itself, and typically moves a centre by 0.1 eV, or by 0.3 for an early metal's d and 0.7 for a metal's p."}, "notes": ["Our DFT code projects the states on free atoms' orbitals, made orthogonal by Löwdin's method, and our own script averages over energy, so counts and shares are approximate.", "A shell's centre is the mean energy of the middle 80% of its filled states, over all its element's atoms, and its marks are the means around their 10% and 90% points. Its count includes its share of the bonds, so a formally empty shell has one too.", "In our tests against measurement (in arXiv:1505.05245 and arXiv:2007.11150), r²SCAN put the d states of Zn and Cd 1.6 to 3.2 eV too high.", "Energies are from the Fermi level, and states are counted down to −12 eV, or −17 for Zn 3d. A shell may have gaps between its marks, so its centre is a mean and needn't be a level. Weight in a distant band can pull a mark far out, and the centre too.", "Densities of states are of both spins, and are converged to about 5%, except beside narrow peaks and in dips. Those at the Fermi level are averaged over about 0.1 eV, so beside a steep edge they take in its tail."], "caution": "Some of these results are doubtful; see the notes after them.", "values": {"filled_shells": {"Ag 4d": {"electrons_per_atom": 9.9, "centre_eV": -5.57, "lower_mark_eV": -7.2, "upper_mark_eV": -4.4}, "Zn 3d": {"electrons_per_atom": 10.0, "centre_eV": -7.86, "lower_mark_eV": -8.4, "upper_mark_eV": -7.2}}, "states_at_the_fermi_level_per_eV_per_atom": 0.21, "mean_states_per_eV_per_atom_in_ranges_from_the_fermi_level": {"−1.5 to 0 eV": 0.27, "−0.3 to 0 eV": 0.23, "0 to 0.3 eV": 0.2, "0 to 1.5 eV": 0.2}, "shares_at_the_fermi_level_percent": {"Ag 4d": 4, "Zn 3d": 2, "the rest": 95}, "states_at_the_fermi_level_per_eV_per_atom_of_its_element": {"Ag 4d": 0.03, "Zn 3d": 0.004}}, "structure": {"cell": {"a": 2.82, "b": 8.741, "c": 4.822}, "sites": [["Ag", "2a", 0, 0, 0], ["Zn", "2b", 0, 0.5, 0.0015], ["Zn", "4d", 0, 0.2475, 0.3356]], "relaxed_in": "r²SCAN", "starting_structure": "a calculated one from the Alexandria database"}, "ground_state": {"method": "r²SCAN", "program": "our DFT code", "energy_above_hull_meV_per_atom": 7, "magnetic_order": "none"}, "notes_on_the_results": {"notes": ["Within 1.5 eV of the Fermi level the density of states, per eV and atom and averaged over about 0.1 eV, is highest (0.31) at −1.30 eV. Within 1.5 eV of the Fermi level it is lowest (0.17) at +0.55 eV.", "The rest of the states lies in shells that aren't named, such as most elements' outer s, or in no orbital, as between the atoms. At the Fermi level it is so large that the named shells are a poor description. Most metals' empty p shells aren't projected on, so their neighbours' counts and shares take in part of that weight."]}, "run_times": {"this_property": ["Our DFT code, r²SCAN single point with density of states (4 atoms, 13×13×13 k-mesh, 24×24×24 k-mesh for the density of states): 45 s on 16 vCPUs (Intel Xeon)."]}}